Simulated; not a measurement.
{"formula": "PdZn", "space_group": "P4/mmm", "property": "shifts of the vibrations at Γ with pressure", "method": {"name": "harmonic modes at Γ, from force constants by perturbation theory in r²SCAN, in cells with 2% less and more volume, with the shape and atoms relaxed", "program": "The DFT code, with our own scripts for the modes and their slopes", "known_error": "In our only test on a metal, Sb, the slope was nearly twice the measured one, while in 14 insulators without moments, half of 62 measured slopes, all under 10 cm⁻¹ per GPa, were met within 0.4."}, "notes": ["A Grüneisen parameter is −d ln ν/d ln V, and a slope is that times the frequency over the bulk modulus, both at zero pressure and 0 K.", "In our tests on 20 non-magnetic metals in r²SCAN, 1.5 times the k-points along each axis changed the highest line's Grüneisen parameter by 3% or less in 18, and by 10 and 14% in the other two.", "In our tests, two codes' Grüneisen parameters differed by up to 0.15 for lines above 170 cm⁻¹, and mostly by up to 0.4 for those from 90 to 150, and none under 90 was compared.", "The k-points can move a metal's low modes far: in our tests a denser mesh raised one by half in one metal, and made a large imaginary one real in another."], "caution": "Some of these results are doubtful; see the notes after them.", "structure": {"cell": {"a": 2.885, "c": 3.346}, "sites": [["Pd", "1a", 0, 0, 0], ["Zn", "1d", 0.5, 0.5, 0.5]], "relaxed_in": "r²SCAN", "starting_structure": "a measured one from the Crystallography Open Database"}, "values": {"highest_mode_slope_cm-1_per_GPa": 3.4, "highest_mode_gruneisen_parameter": 2.62, "least_gruneisen_parameter_of_modes_from_50_cm-1": 2.61, "modes": [{"frequency_cm-1": 175, "symmetry": "Eu", "allowed_in": "infrared", "gruneisen_parameter": 2.61, "slope_cm-1_per_GPa": 2.9, "kinetic_energy_and_motion": "Zn 62%, Pd 38%"}, {"frequency_cm-1": 205, "symmetry": "A2u", "allowed_in": "infrared", "gruneisen_parameter": 2.62, "slope_cm-1_per_GPa": 3.4, "kinetic_energy_and_motion": "Zn 62%, Pd 38%"}], "bulk_modulus_GPa": 160, "percent_change_of_axes_for_1_percent_of_volume": {"a": 0.29, "c": 0.41}}, "ground_state": {"method": "r²SCAN", "program": "dft", "energy_above_hull_meV_per_atom": 0, "magnetic_order": "none"}, "notes_on_the_results": {"notes": ["If it's really a metal, free electrons largely hide the infrared lines.", "A separate calculation of its harmonic spectrum, by frozen waves, found no imaginary mode at its own wavevectors."]}, "run_times": {"this_property": ["r²SCAN relaxation in a fixed cell, 5 runs (2 atoms, 7,168 k-points, 1 step): 11 to 13 s each on 4 vCPUs (AMD EPYC), summing to 60 s.", "r²SCAN DFPT Γ-point phonons with their ground state, 3 runs (2 atoms, 7,220 k-points): 94 s to 1.7 min each on 16 vCPUs (AMD EPYC), summing to 4.9 min.", "Together these used 82 vCPU-minutes."]}}